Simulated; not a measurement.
{"formula": "DyAsO4", "space_group": "I4_1/amd", "property": "band gap", "method": {"name": "HSE06, without phonons or spin–orbit coupling", "program": "our DFT code"}, "notes": ["Real 4f levels can lie within the gap, and absorb light below it.", "The remaining notes are on the crystal's structure and ground state.", "Dy is calculated as trivalent, with its 4f electrons held in the core, so their moment and levels are left out. Its PAW file is pslibrary's, regenerated with an added f projector that was set by agreement with VASP."], "structure": {"origin_choice": 2, "cell": {"a": 7.058, "c": 6.285}, "sites": [["Dy", "4a", 0, 0.75, 0.125], ["As", "4b", 0, 0.25, 0.375], ["O", "16h", 0, 0.0684, 0.2005]], "relaxed_in": "r²SCAN", "starting_structure": "a measured one from the Crystallography Open Database"}, "values": {"band_gap_eV": 6.08, "gap_type": "direct", "valence_top_at": "Γ", "conduction_bottom_at": "Γ", "least_direct_gap_eV": 6.08}, "ground_state": {"method": "r²SCAN", "program": "our DFT code", "energy_above_hull_meV_per_atom": 0, "band_gap_eV": 4.83, "magnetic_order_without_4f_moments": "none"}, "notes_on_the_results": {"on_the_method": {"known_error": "In our tests on 19 crystals other than halides to which it gave over 6 eV, HSE06 missed the measured gap, mostly an edge of absorption, by 0.65 eV on average, and was usually too narrow."}}, "run_times": {"this_property": ["Our DFT code, HSE06 single point with band energies (12 atoms, 32 k-points, bands at 2 k-points): 25 s on 16 vCPUs (AMD EPYC)."]}}